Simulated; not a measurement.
{"conductor": "TiSi2 (C54)", "space_group": "Fddd (70)", "shape": "a free-standing (111) film with both faces ending in Si that, as cut, lies 0.28 Å above the next layer, of Si", "atoms_in_the_bare_cut's_repeat": "Ti16Si34", "nominal_thickness_nm_at_r²SCAN's_lattice": 3.1, "series": ["The (111) films of TiSi2 (C54) with both faces ending in Si that, as cut, lies 0.28 Å above the next layer, of Si", "Conductors' bare films of about 3 nm in thickness"], "about": "The ballistic conductance counts the channels that are open along the current, with the atoms at rest. It's the most that this perfect periodic structure could pass, with ideal contacts, and isn't a resistivity: a real line conducts far less once it's longer than a mean free path, and roughness can scatter its surface's states most.", "method": "Plane-wave PAW DFT in VASP, in r²SCAN, PBEsol and RPBE, at 450 eV, with the datasets Si and Ti_pv, about 15 Å of vacuum and no dipole correction. The structure is r²SCAN's, and in PBEsol and RPBE it's scaled evenly to that method's own bulk volume, without being relaxed again. The self-consistent run, which gives the work function, has a Gaussian smearing of 0.06 eV, and k-points that span 60 Å or more. In its fixed potential we took the bands and their slopes at 202 k-points in r²SCAN. Our own script then continued each level linearly across its cell of that mesh, found the chemical potential at 300 K, and averaged the number of open channels over the electrons' energies. The bulk's values are calculated likewise, along the same direction. The nominal thickness is that of a layer that holds the conductor's atoms at the bulk's mean volume for an atom. The excess energy is at 0 K, over as much of the bulk crystal as its atoms make, with the rest as diamond Si. That is a lower bound, as the conductor may form a richer compound before it can stand beside that element. 1 fΩ m² is 10⁻¹⁵ Ω m², and one quantum is 77.5 µS.", "structure_found_by": "It's a flat cut through the crystal. It keeps r²SCAN's bulk lattice along its plane, in the shortest repeat. PBEsol relaxed all its atoms, both as cut and from a shaken start with no symmetry. The shaken one ended no lower, to within 13 meV, so r²SCAN then relaxed the other. Longer repeats and other packings weren't searched, so it needn't be the lowest form, and a real film might reconstruct or break up. r²SCAN's relaxation has 0.1 eV of smearing, and k-points that span 40 Å or more. With those it also tried a start with parallel moments and one with mixed signs. No moment of 0.1 μB stayed that lowers the cell by 3 meV, so the final runs start with no spin.", "tests": "Our sums gave free electrons' exact conductance within 1% in one, two and three dimensions, but they can miscount at a node or a small gap, usually upwards, unless the mesh there is very fine. Several metals' bulk conductances are within about 1% of those that a second code, our DFT code, gave by another method, and CoSi's and CuAl2's within 3%. A finer mesh moved most tested bulks' by at most about 1%. In seven films, of Cu, Ru, Mo, NiAl, MoP, CoSi and NbAs, a cutoff of 600 eV, 5 Å more vacuum, denser k-points or a finer mesh for the bands moved r²SCAN's conductance by at most 1.1%, its excess energy by 0.4% and its work function by 0.03 eV (0.7%). ", "lab_check": "The conductance hasn't been checked against measurements. The work functions missed our check, on 24 clean faces of ten elements, in films of 1.5 nm or more, against Derry, Kern and Worth's recommended values (as arXiv:1902.07811 quotes them). On average r²SCAN's were 0.28 eV (5.9%) off, PBEsol's 0.20 eV (4.2%) and RPBE's 0.41 eV (8.7%), mostly too low, where our mark was 5%. Their changes between faces were 38 to 43% off, against a mark of 35%, though about 89% had the right sign.", "doubts": ["Some of these results are doubtful; see the notes after them."], "results": {"r²SCAN": {"ballistic_conductance_along": {"[1-10]": {"in_quanta_of_2e2_over_h_per_nm_of_width": 18.1, "per_area_of_the_cross_section_per_fOhm_m2": 0.452, "the_bulk's_per_fOhm_m2": 0.622, "over_the_bulk's": 0.727, "quanta_with_the_chemical_potential_shifted_by_eV": {"-0.2": 20.9, "-0.1": 20.0, "+0.1": 16.5, "+0.2": 14.2}, "conductivity_over_the_bulk's_if_all_states_had_one_lifetime": 0.445}, "[10-1]": {"in_quanta_of_2e2_over_h_per_nm_of_width": 17.7, "per_area_of_the_cross_section_per_fOhm_m2": 0.442, "the_bulk's_per_fOhm_m2": 0.583, "over_the_bulk's": 0.758, "quanta_with_the_chemical_potential_shifted_by_eV": {"-0.2": 19.4, "-0.1": 19.0, "+0.1": 15.6, "+0.2": 14.3}, "conductivity_over_the_bulk's_if_all_states_had_one_lifetime": 0.503}}, "density_of_states_at_the_chemical_potential_per_eV_and_atom_of_the_conductor": 0.399, "the_bulk's_density_of_states": 0.356, "work_function_eV": 5.03, "excess_energy_eV_per_atom": 0.112, "excess_energy_per_nominal_surface_J_m2": 1.99}, "PBEsol": {"lengths_scaled_by": 0.9958, "ballistic_conductance_along": {"[1-10]": {"in_quanta_of_2e2_over_h_per_nm_of_width": 18.1, "per_area_of_the_cross_section_per_fOhm_m2": 0.455, "the_bulk's_per_fOhm_m2": 0.624, "over_the_bulk's": 0.728, "quanta_with_the_chemical_potential_shifted_by_eV": {"-0.2": 20.9, "-0.1": 20.1, "+0.1": 16.4, "+0.2": 13.9}, "conductivity_over_the_bulk's_if_all_states_had_one_lifetime": 0.436}, "[10-1]": {"in_quanta_of_2e2_over_h_per_nm_of_width": 17.7, "per_area_of_the_cross_section_per_fOhm_m2": 0.443, "the_bulk's_per_fOhm_m2": 0.586, "over_the_bulk's": 0.757, "quanta_with_the_chemical_potential_shifted_by_eV": {"-0.2": 19.5, "-0.1": 19.0, "+0.1": 15.5, "+0.2": 14.0}, "conductivity_over_the_bulk's_if_all_states_had_one_lifetime": 0.496}}, "density_of_states_at_the_chemical_potential_per_eV_and_atom_of_the_conductor": 0.429, "the_bulk's_density_of_states": 0.38, "work_function_eV": 4.98, "excess_energy_eV_per_atom": 0.114, "excess_energy_per_nominal_surface_J_m2": 2.04}, "RPBE": {"lengths_scaled_by": 1.0101, "ballistic_conductance_along": {"[1-10]": {"in_quanta_of_2e2_over_h_per_nm_of_width": 18.0, "per_area_of_the_cross_section_per_fOhm_m2": 0.445, "the_bulk's_per_fOhm_m2": 0.613, "over_the_bulk's": 0.726, "quanta_with_the_chemical_potential_shifted_by_eV": {"-0.2": 21.0, "-0.1": 19.9, "+0.1": 16.2, "+0.2": 13.7}, "conductivity_over_the_bulk's_if_all_states_had_one_lifetime": 0.441}, "[10-1]": {"in_quanta_of_2e2_over_h_per_nm_of_width": 17.6, "per_area_of_the_cross_section_per_fOhm_m2": 0.435, "the_bulk's_per_fOhm_m2": 0.576, "over_the_bulk's": 0.756, "quanta_with_the_chemical_potential_shifted_by_eV": {"-0.2": 19.6, "-0.1": 19.0, "+0.1": 15.4, "+0.2": 14.0}, "conductivity_over_the_bulk's_if_all_states_had_one_lifetime": 0.5}}, "density_of_states_at_the_chemical_potential_per_eV_and_atom_of_the_conductor": 0.445, "the_bulk's_density_of_states": 0.397, "work_function_eV": 4.87, "excess_energy_eV_per_atom": 0.098, "excess_energy_per_nominal_surface_J_m2": 1.7}}, "agreement_on_the_conductance_per_area": {"[1-10]": {"range_across_methods_as_percent_of_their_mean": 2, "it_is": "below the bulk's in every method"}, "[10-1]": {"range_across_methods_as_percent_of_their_mean": 2, "it_is": "below the bulk's in every method"}}, "inside_the_film": {"about": "In r²SCAN. The shares of the conductance along [1-10] weigh each state by its projections on the atoms' spheres, which favour d orbitals.", "layers": 50, "spacings_of_the_top_layers_in_the_bulk_and_here_A": [[0.279, 0.343], [0.93, 1.026], [0.326, 0.137]], "percent_of_the_conductance_by_layer_from_the_top": [["Si", 1.2], ["Si", 1.5], ["Si", 1.1], ["Ti", 6.5], ["Ti", 6.1], ["Si", 0.6], ["Si", 0.5], ["Si", 0.6], ["Si", 0.6], ["Ti", 4.6], ["Ti", 4.5], ["Si", 0.4], ["Si", 0.5], ["Si", 0.5], ["Si", 0.5], ["Ti", 4.4], ["Ti", 4.4], ["Si", 0.5], ["Si", 0.5], ["Si", 0.5], ["Si", 0.5], ["Ti", 4.3], ["Ti", 4.4], ["Si", 0.5], ["Si", 0.5], ["Si", 0.5], ["Si", 0.5], ["Ti", 4.4], ["Ti", 4.3], ["Si", 0.5], ["Si", 0.5], ["Si", 0.5], ["Si", 0.5], ["Ti", 4.4], ["Ti", 4.4], ["Si", 0.5], ["Si", 0.5], ["Si", 0.5], ["Si", 0.4], ["Ti", 4.5], ["Ti", 4.6], ["Si", 0.6], ["Si", 0.6], ["Si", 0.5], ["Si", 0.6], ["Ti", 6.1], ["Ti", 6.5], ["Si", 1.1], ["Si", 1.5], ["Si", 1.2]], "surface_states": {"about": "States with over three quarters of their weight within 5 Å of the outermost atoms. We haven't tested which of them are topological.", "percent_of_the_conductance": 1, "percent_of_the_atoms_that_lie_there": 36}}, "structure_in_r²SCAN": {"repeat_A": [[4.7607, 0.0, 0.0], [1.2005, 4.7372, 0.0]], "currents'_directions": {"[1-10]": [1.0, 0.0, 0.0], "[10-1]": [0.246, 0.969, 0.0]}, "atoms_A": [["Si", 3.212, 3.045, 7.478], ["Si", 3.7, 0.758, 7.821], ["Si", 6.036, 2.87, 8.847], ["Ti", 7.28, 5.075, 8.984], ["Ti", 3.732, 2.276, 10.009], ["Si", 4.913, 4.51, 10.246], ["Si", 6.134, 1.658, 11.207], ["Si", 7.241, 3.904, 11.479], ["Si", 3.662, 1.078, 12.435], ["Ti", 4.882, 3.283, 12.737], ["Ti", 7.269, 5.207, 13.667], ["Si", 7.291, 2.681, 13.997], ["Si", 4.91, 4.584, 14.928], ["Si", 4.838, 2.086, 15.203], ["Si", 7.218, 4.002, 16.137], ["Ti", 2.48, 1.476, 16.456], ["Ti", 4.859, 3.393, 17.387], ["Si", 4.88, 0.866, 17.715], ["Si", 7.258, 2.779, 18.643], ["Si", 3.63, 5.011, 18.921], ["Si", 4.808, 2.191, 19.852], ["Ti", 6.03, 4.402, 20.175], ["Ti", 7.207, 1.58, 21.106], ["Si", 3.669, 3.791, 21.432], ["Si", 4.845, 0.969, 22.362], ["Si", 5.98, 3.203, 22.638], ["Si", 3.596, 5.118, 23.568], ["Ti", 3.618, 2.592, 23.894], ["Ti", 5.996, 4.507, 24.825], ["Si", 6.017, 1.981, 25.148], ["Si", 3.634, 3.898, 26.079], ["Si", 3.567, 1.393, 26.357], ["Si", 5.945, 3.306, 27.285], ["Ti", 5.966, 0.78, 27.613], ["Ti", 3.584, 2.696, 28.544], ["Si", 4.807, 4.907, 28.863], ["Si", 5.986, 2.086, 29.797], ["Si", 7.115, 4.325, 30.072], ["Si", 3.534, 1.491, 31.003], ["Ti", 4.757, 3.702, 31.333], ["Ti", 5.943, 0.889, 32.263], ["Si", 7.163, 3.094, 32.565], ["Si", 4.785, 5.005, 33.521], ["Si", 4.691, 2.514, 33.793], ["Si", 7.112, 4.399, 34.754], ["Ti", 7.093, 1.896, 34.991], ["Ti", 4.746, 3.834, 36.016], ["Si", 4.789, 1.302, 36.153], ["Si", 7.125, 3.414, 37.179], ["Si", 2.852, 1.127, 37.522]]}, "notes_on_the_results": {"doubts": ["An atom moved by 0.7 Å from the ideal cut, so this has partly rebuilt itself, and may no longer have the named faces or the crystal's packing."]}, "run_times": ["r²SCAN relaxation of a bulk crystal, in VASP, 4 runs (2 to 6 atoms): 14 to 345 s each on 16 vCPUs (AMD EPYC, Intel Xeon).", "r²SCAN bands of a bulk crystal, in VASP (6 atoms): 865 s on 32 vCPUs (AMD EPYC).", "PBEsol relaxation of a bulk crystal, in VASP, 4 runs (2 to 6 atoms): 5 to 232 s each on 16 vCPUs (AMD EPYC, Intel Xeon).", "PBEsol bands of a bulk crystal, in VASP (6 atoms): 338 s on 32 vCPUs (Intel Xeon).", "RPBE relaxation of a bulk crystal, in VASP, 4 runs (2 to 6 atoms): 10 to 154 s each on 16 vCPUs (AMD EPYC, Intel Xeon).", "RPBE bands of a bulk crystal, in VASP (6 atoms): 447 s on 32 vCPUs (AMD EPYC).", "PBEsol relaxation of a film, in VASP, 2 runs (50 atoms): 9,939 to 11,324 s each on 32 vCPUs (AMD EPYC, Intel Xeon).", "r²SCAN relaxation of a film, in VASP (50 atoms): 18,858 s on 32 vCPUs (AMD EPYC).", "r²SCAN single point of a film, in VASP, 2 runs (50 atoms): 6,790 to 8,958 s each on 32 vCPUs (AMD EPYC).", "r²SCAN bands of a film, in VASP (50 atoms): 11,989 s on 32 vCPUs (AMD EPYC).", "r²SCAN single point of a bulk crystal, in VASP, 2 runs (2 to 6 atoms): 27 to 905 s each on 16 vCPUs (AMD EPYC).", "PBEsol bands of a film, in VASP (50 atoms): 7,734 s on 32 vCPUs (AMD EPYC).", "PBEsol single point of a bulk crystal, in VASP, 2 runs (2 to 6 atoms): 9 to 405 s each on 16 vCPUs (AMD EPYC, Intel Xeon).", "RPBE bands of a film, in VASP (50 atoms): 9,680 s on 32 vCPUs (AMD EPYC).", "RPBE single point of a bulk crystal, in VASP, 2 runs (2 to 6 atoms): 9 to 542 s each on 16 vCPUs (AMD EPYC, Intel Xeon)."]}